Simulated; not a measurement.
{"formula": "Sc4MgRu3", "space_group": "P4/mmm", "property": "plasma frequency and Fermi velocity", "method": {"name": "r²SCAN", "program": "The DFT code and BoltzTraP2 26.3.1", "known_error": "In our tests on 28 metals, its plasma frequencies missed the measured ones by 13% in the median and were mostly too high, most of all in the magnets Fe and FeSn, at 1.7 and 2.6 times the measured."}, "notes": ["BoltzTraP2 interpolated the bands from 2250 irreducible k-points. The sums over the Fermi surface are at 300 K, without spin–orbit coupling. The plasma frequency is Drude's, unscreened. All electrons are taken to have one mean free path λ, which isn't calculated. Correlations that make electrons heavier are left out."], "caution": "The crystal's structure or ground state is in some doubt; see the notes after the results.", "values": {"plasma_frequency_eV": 3.77, "rms_fermi_velocity_1e5_m_per_s": 4.38, "resistivity_times_mean_free_path_1e-16_ohm_m2": 16.5, "lowest_plasma_frequency_eV": 3.29, "highest_plasma_frequency_eV": 4.58, "resistivity_times_mean_free_path_along_best_axis_1e-16_ohm_m2": 11.8, "resistivity_times_mean_free_path_along_worst_axis_1e-16_ohm_m2": 20.6}, "structure": {"cell": {"a": 4.581, "c": 6.672}, "sites": [["Sc", "4i", 0, 0.5, 0.2701], ["Mg", "1a", 0, 0, 0], ["Ru", "1b", 0, 0, 0.5], ["Ru", "1c", 0.5, 0.5, 0], ["Ru", "1d", 0.5, 0.5, 0.5]], "relaxed_in": "r²SCAN", "starting_structure": "a calculated one from the Alexandria database"}, "ground_state": {"method": "r²SCAN", "program": "dft", "energy_above_hull_meV_per_atom": 37, "magnetic_order": "none"}, "notes_on_the_results": {"notes": ["The plasma frequency is 3.29 eV in the ab plane and 4.58 along c, with a root mean square of 3.77. On their own k-mesh, these sums have 0.50 states per eV and atom at the Fermi level.", "The resistivity times λ is 20.6 × 10⁻¹⁶ Ω m² in the ab plane and 11.8 along c, with a harmonic mean of 16.5.", "The remaining notes are on the crystal's structure and ground state.", "The crystal lies 37 meV per atom above another structure of this formula, one built by analogy with a form of Sc₄MgCd₃, in space group P4/mmm too but with its atoms arranged differently."]}, "run_times": {"this_property": ["r²SCAN single point with band energies, 2 runs (8 atoms, 288 k-points): 14 s (bands at 60 k-points) and 16 s (bands at 144 k-points) on 4 vCPUs (Intel Xeon).", "r²SCAN single point with band energies, 8 runs (8 atoms, 288 k-points): from 6 s (bands at 356 k-points) to 17 s (bands at 1,125 k-points) on 16 vCPUs (AMD EPYC), summing to 85 s.", "BoltzTraP2, band interpolation and Boltzmann transport, 5 runs (8 atoms, 5 bands): from 3 s (60 irreducible k-points) to 33 s (2,250 irreducible k-points) on 4 vCPUs (AMD EPYC), summing to 52 s.", "Together these used 28 vCPU-minutes."]}}